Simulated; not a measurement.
{"defect": "interstitial H", "place": "3.3 Å into the amorphous Al₂O₃ from interface 2, monolayer WSe₂ over amorphous Al₂O₃", "stack": "amorphous Al₂O₃ on monolayer WSe₂", "series": ["interstitial H in a stack of amorphous Al₂O₃ on monolayer WSe₂, by its depth at interface 2, monolayer WSe₂ over amorphous Al₂O₃"], "model": "The clean cell has 220 atoms and is 13.2 × 11.4 Å in the plane. It repeats 6 Å of monolayer WSe₂ and 13 Å of amorphous Al₂O₃, with no vacuum. The periodic stack alternates unstrained monolayer WSe₂ with amorphous Al₂O₃, whose outermost O atoms are 11 Å apart, across van der Waals gaps. The oxide's faces have 2.7 H atoms per nm², in six hydroxyl groups and one water molecule that is bound to Al. The oxide was melted and quenched alone, between flat walls, on the learned potential NEP89, and then annealed on the learned potential PET-MAD, while a restraint kept the film from polarising along the normal. This one was chosen from 8 that r²SCAN+rVV10 relaxed, by their energies, gaps, built-in fields and odd coordinations. r²SCAN+rVV10 aged it by keeping whichever of 126 local disturbances lowered it, and relaxed its atoms and its period. It is one model of many possible local structures.", "method": "Plane-wave PAW DFT in our DFT code, with waves that fade out about a cutoff of 510 eV and end at 561, the one k-point (¼, ¼, ¼) and 0.01 eV of Gaussian smearing. The meta-GGA r²SCAN and the screened hybrid HSE06 each relaxed all the atoms, at a fixed lattice. In this stack r²SCAN has rVV10 and HSE06 has D3(BJ), and the others have no dispersion. In the model that corrects for periodic images, the sheet has its bulk crystal's permittivities over one layer's spacing, and a further 0.6 Å of vacuum, with smoothed edges, parts it from the insulator on each side. That width was fitted to the far atoms' potentials in 58 charged states of such stacks with glasses, and in five with h-BN. The learned potential PET-MAD, which knows no charge, relaxed 70 starts near this site and proposed 32 forms. Rough neutral single points, and then the relaxed states' orbitals, suggested which charges could be stable with the Fermi level between about -1.6 and 3.2 eV on HSE06's scale below. No charge past ±4 was tried, nor past ±2 in a cell that differs from the clean one only by an O atom or an added H. r²SCAN relaxed the likeliest forms, and some that were built by rule, with the charge +1, 0 or −1. In each charge that it held, it also relaxed any new form among the lowest two that another learned potential found from those forms and 32 or more distortions. That search had two rounds, whose starts and forms are counted together, repeats included. The second had more and other distortions, and handed up to twice as many forms to r²SCAN. HSE06 relaxed the lowest of them and further starts, with the charge +1 or −1. Each charge's lowest state was then solved again, in every functional, with a free spin and a search for lower electronic states. A charge counts only if it stays at the defect. Its periodic images are removed by this study's own solution of Komsa and Pasquarello's model, with a Gaussian charge and a fitted dipole between layers of calculated permittivity, lined up at the far atoms. As a check, HSE06 relaxed each state again in a cell of twice the area, without that search. A layer's band edges are calculated apart, in the same functional on a k-mesh, and lined up by the potential at its inner atoms. They are the bulk material's, and lack a thin layer's confinement, though a monolayer's are those of the lone sheet. A crystal's have r²SCAN's shift from spin–orbit coupling, which nothing else has, and a glass's lie in the tails of its bands. No energy has vibrations or temperature.", "known_errors": "Against 10 measured levels of dangling bonds at Si and SiC under SiO₂, HSE06 was 0.58 eV off on average (28% of the gap). That failed our check, as it did no better between like cases than predicting no change. On Si its +1/0 levels were on average 0.31 eV too low (28%), and its 0/−1 levels 0.13 eV too high (12%). On SiC those of a C adatom over a second-layer C, which may not be the measured centre, were 2.01 eV too high (62%). Against 46 measured levels of main-group defects in bulk crystals, placed in the middle of such stacks' channels, HSE06 gave a value for 43, and was 0.13 eV off on average (7% of the gap). That missed our marks, but beat predicting no change between like cases. Against 24 measured levels of transition metals placed likewise, HSE06 was 0.18 eV off on average (13% of the gap). That passed our check. Against 9 measured levels in insulators, which are less surely assigned, HSE06 gave a value for 7, and was 0.54 eV off on average (8% of the insulator's calculated gap), mostly too low. That missed our marks, but beat predicting no change between like cases. Against 36 measured valence offsets at insulators, HSE06 was 0.73 eV off on average (36% of their size), mostly too low. That missed our marks, but beat predicting no change between like cases. HSE06's isotropic hyperfine couplings were a median of 22% from 9 measured ones. That missed our marks, but beat predicting no change between like cases. A 4×4 k-mesh moved r²SCAN's formation energies of seven defects by up to 0.03 eV (about 1%) in a stack on Si that is 12 Å wide, and a Si vacancy's by 0.18 eV (about 5%) in one of 11 Å. The search for forms had one round unless the method says two, and it can miss a lower one, above all in a glass. After one round, a harder search put some charge over 0.1 eV lower in r²SCAN in 18 of 70 random defects, by 0.55 eV on average (19% of those formation energies) and up to 1.3. After two, a third round did so in 8 of 50 others, by 0.47 eV on average (23% of those formation energies) and up to 1.0. A state with fewer than two unpaired electrons had our DFT code's light search for lower electronic states, and its standard one lowered none of 180 such states. In 139 defects, VASP's r²SCAN levels on the same structures differed by 0.02 eV on average (0.8% of the first layer's HSE06 gap).", "notes": ["In HSE06 these atoms have left their sites in the clean stack, by up to 1.7 Å: in charge +1, O123. The energies and levels of such a charge include that rearrangement.", "The defect may have further levels in its own layer's wider gap, since a charge whose orbital lies in the bands of monolayer WSe₂ can't be kept on it here."], "conventions": "Edges, levels and orbitals count from each functional's own valence edge of monolayer WSe₂, where that layer comes nearest to the defect. A formation energy has the Fermi level there, and exchanges atoms with H₂ molecules. Atoms keep their numbers in the clean stack. The near atoms' places count from the defect's centre, with z across the layers. Each is at its periodic image nearest that, so a bond may cross the cell's edge. An IAO charge is an atom's charge in our DFT code's intrinsic atomic orbitals. A distortion leaves out any shift of the whole sheet against the film.", "band_edges_eV": {"HSE06": {"monolayer WSe₂": {"valence": 0.0, "conduction": 1.75}, "amorphous Al₂O₃": {"valence": -2.27, "conduction": 3.17}}, "HISS": {"monolayer WSe₂": {"valence": 0.0, "conduction": 1.82}, "amorphous Al₂O₃": {"valence": -2.86, "conduction": 3.65}}, "TASK": {"monolayer WSe₂": {"valence": 0.0, "conduction": 1.49}, "amorphous Al₂O₃": {"valence": -1.73, "conduction": 4.39}}, "r²SCAN": {"monolayer WSe₂": {"valence": 0.0, "conduction": 1.41}, "amorphous Al₂O₃": {"valence": -1.59, "conduction": 2.7}}}, "lowest held charges as the Fermi level rises through the gap of monolayer WSe₂": {"HSE06": ["+1", "−1"], "HISS": ["+1", "−1"], "TASK": ["+1", "−1"], "r²SCAN": ["+1", "−1"]}, "charge_transition_levels": [{"charges": "+1/−1", "eV": {"HSE06": 1.28, "HISS": 1.45, "TASK": 1.0, "r²SCAN": 0.98}, "against monolayer WSe₂": {"in the gap": ["HSE06", "HISS", "TASK", "r²SCAN"]}, "in_HSE06": {"both_charges_can_be_the_lowest": true, "mass_weighted_distortion_angstrom_root_u": 17.1, "note": "The two charges differ in their bonds, so the distortion and any relaxation energy include that rebonding, which may have a barrier.", "from the edges of monolayer WSe₂, eV": {"over_valence": 1.28, "under_conduction": 0.47}, "from the edges of amorphous Al₂O₃, eV": {"over_valence": 3.55, "under_conduction": 1.89}, "eV in a cell of twice the area": 1.26}}], "charge_states": [{"charge": "+1", "formation_energy_eV": {"HSE06": -1.14, "HISS": -1.27, "r²SCAN": -0.8}, "in_HSE06": {"net_spin_moment_mu_B": 0, "atoms": [{"atom": "H221", "bonds_angstrom": {"O123": 0.991}, "iao_charge": 0.37}, {"atom": "Al62", "bonds_angstrom": {"O212": 1.68, "O121": 1.706, "O190": 1.816, "O131": 1.824}, "bond_angles_degrees": [103.6, 104.8, 106.9, 110.3, 111.4, 119.0], "iao_charge": 1.33, "iao_charge_in_the_clean_stack": 1.33}, {"atom": "O123", "bonds_angstrom": {"H221": 0.991, "Al71": 1.845, "Al84": 1.87}, "bond_angles_degrees": [95.5, 106.5, 116.8], "iao_charge": -0.81, "iao_charge_in_the_clean_stack": -0.9}, {"atom": "Al81", "bonds_angstrom": {"O175": 1.722, "O140": 1.765, "O190": 1.832, "O178": 1.836}, "bond_angles_degrees": [100.0, 108.5, 108.9, 109.9, 113.6, 114.9], "iao_charge": 1.32, "iao_charge_in_the_clean_stack": 1.3}, {"atom": "O121", "bonds_angstrom": {"Al112": 1.672, "Al62": 1.706}, "bond_angles_degrees": [131.9], "iao_charge": -0.93, "iao_charge_in_the_clean_stack": -0.92}, {"atom": "Al87", "bonds_angstrom": {"O130": 1.751, "O196": 1.802, "O205": 1.852, "O166": 1.969, "O140": 1.99, "O118": 2.055}, "iao_charge": 1.26, "iao_charge_in_the_clean_stack": 1.31}, {"atom": "O190", "bonds_angstrom": {"Al62": 1.816, "Al82": 1.822, "Al81": 1.832}, "bond_angles_degrees": [113.3, 117.6, 128.4], "iao_charge": -0.89, "iao_charge_in_the_clean_stack": -0.93}, {"atom": "Al100", "bonds_angstrom": {"O177": 1.779, "O158": 1.8, "O169": 1.817, "O160": 1.836}, "bond_angles_degrees": [90.2, 96.8, 103.3, 110.9, 113.3, 138.7], "iao_charge": 1.38, "iao_charge_in_the_clean_stack": 1.34}], "new_bonds_angstrom": {"Al62–O190": 1.82, "Al68–O122": 2.01, "Al71–O123": 1.84, "Al87–O118": 2.06, "Al87–O205": 1.85, "O123–H221": 0.99}, "broken_bonds_angstrom": {"Al62–O123": 2.99, "Al81–O121": 3.2, "Al87–O190": 3.55, "Al100–O142": 2.63, "Al102–O178": 2.66, "Al112–O123": 3.9}, "largest_move_of_a_host_atom_angstrom": {"within 5 Å": 1.7, "beyond": 0.9}, "included_correction_for_periodic_images_eV": 0.06, "near_atoms_angstrom": {"H221": [0.0, 0.0, 0.0], "O123": [0.47, 0.46, 0.74], "O121": [-0.69, -0.96, -0.93], "Al62": [-1.68, -1.58, 0.31], "Al84": [2.3, 0.2, 0.46], "Al71": [0.54, 2.3, 0.67], "O212": [-2.19, -0.36, 1.34], "O169": [0.25, 2.3, -1.22], "O160": [2.29, 0.29, -1.41], "Al89": [-2.31, 1.21, 0.73], "O113": [2.31, -1.62, 0.81], "Al112": [-0.63, -1.27, -2.58], "O129": [-2.44, 1.39, -1.12], "O127": [-1.25, 2.61, 1.1], "O206": [2.28, 1.88, 1.04], "Al99": [1.11, -2.9, 0.57], "O131": [-0.7, -2.96, 0.99], "Al100": [1.79, 1.92, -2.1], "O190": [-3.1, -2.37, -0.49], "O178": [-1.2, -2.91, -2.85], "O158": [1.52, 1.35, -3.79], "O177": [2.62, 3.25, -1.26], "Al81": [-2.94, -2.8, -2.27], "O175": [-3.5, -1.49, -3.24], "Al82": [-4.42, -2.85, 0.67], "O140": [-3.79, -4.27, -2.75], "O166": [-5.65, -3.95, 0.05], "O196": [-4.42, 5.46, -1.09], "O130": [-6.26, -3.16, -2.17], "Al87": [-5.47, -4.68, -1.78], "O118": [5.83, -5.18, -1.16], "O205": [-5.88, -5.71, -3.26]}}, "change of HSE06's formation energy in a cell of twice the area, eV": -0.01, "higher_forms_without_the_electronic_search": {"r²SCAN": [{"eV_higher": 0.23, "net_spin_moment_mu_B": 0, "new_bonds_angstrom": {"Al62–O190": 1.81, "Al68–O122": 2.04, "Al70–O212": 2.1, "Al71–O123": 1.84, "Al87–O118": 2.08, "Al87–O205": 1.85, "Al89–O123": 1.91, "O123–H221": 1.0}, "broken_bonds_angstrom": {"Al62–O123": 2.77, "Al81–O121": 3.27, "Al84–O123": 2.93, "Al87–O190": 3.47, "Al100–O142": 2.63, "Al102–O178": 2.67, "Al112–O123": 3.96}}, {"eV_higher": 0.36, "net_spin_moment_mu_B": 0, "new_bonds_angstrom": {"Al81–O185": 2.05, "Al112–O175": 1.91, "Al112–O183": 2.12, "O123–H221": 0.97}, "broken_bonds_angstrom": {"Al111–O183": 2.48, "Al112–O123": 3.78}}, {"eV_higher": 0.42, "net_spin_moment_mu_B": 0, "new_bonds_angstrom": {"Al50–O137": 2.0, "Al71–O212": 2.17, "Al77–O186": 2.17, "Al98–O114": 2.24, "O169–H221": 0.98}, "broken_bonds_angstrom": {"Al95–O138": 2.4, "Al95–O150": 2.52, "Al100–O169": 3.15, "Al108–O137": 2.68}}, {"eV_higher": 0.46, "net_spin_moment_mu_B": 0, "new_bonds_angstrom": {"Al62–O190": 2.02, "Al68–O122": 1.95, "Al80–O190": 2.12, "Al81–O185": 2.02, "Al87–O118": 2.13, "Al87–O205": 1.87, "Al99–O123": 2.22, "Al112–O175": 1.91, "Al112–O183": 2.13, "O123–H221": 0.97}, "broken_bonds_angstrom": {"Al87–O190": 3.53, "Al100–O142": 2.69, "Al110–O205": 2.33, "Al111–O183": 2.42, "Al112–O123": 3.77}}, {"eV_higher": 0.61, "net_spin_moment_mu_B": 0, "new_bonds_angstrom": {"Al71–O123": 2.0, "Al81–O185": 2.01, "Al88–O153": 2.17, "Al112–O175": 1.93, "Al112–O183": 2.2, "O169–H221": 0.98}, "broken_bonds_angstrom": {"Al95–O150": 2.52, "Al100–O169": 2.75, "Al111–O183": 2.45, "Al112–O123": 4.1}}, {"eV_higher": 0.7, "net_spin_moment_mu_B": 0, "new_bonds_angstrom": {"O123–H221": 1.03}, "broken_bonds_angstrom": {"Al100–O169": 2.78}}, {"eV_higher": 0.79, "net_spin_moment_mu_B": 0, "new_bonds_angstrom": {"O121–H221": 0.99}, "broken_bonds_angstrom": {"Al102–O178": 2.42}}, {"eV_higher": 1.04, "net_spin_moment_mu_B": 0, "new_bonds_angstrom": {"Se40–Al71": 2.8, "O169–H221": 0.98}, "broken_bonds_angstrom": {"Al71–O169": 3.46}}]}}, {"charge": "−1", "formation_energy_eV": {"HSE06": 1.42, "HISS": 1.64, "r²SCAN": 1.17}, "in_HSE06": {"net_spin_moment_mu_B": 0, "atoms": [{"atom": "H221", "bonds_angstrom": {"Al62": 1.797, "Al89": 1.842}, "bond_angles_degrees": [93.7], "iao_charge": -0.26}, {"atom": "Al100", "bonds_angstrom": {"O177": 1.758, "O158": 1.79, "O160": 1.826, "O169": 1.856}, "bond_angles_degrees": [90.6, 94.3, 104.6, 111.7, 117.3, 137.6], "iao_charge": 1.38, "iao_charge_in_the_clean_stack": 1.34}, {"atom": "O142", "bonds_angstrom": {"Al50": 1.78, "Al49": 1.787, "Al94": 1.896}, "bond_angles_degrees": [95.0, 124.6, 125.0], "iao_charge": -0.91, "iao_charge_in_the_clean_stack": -0.87}], "new_bonds_angstrom": {"Al62–H221": 1.8, "Al71–O212": 1.86, "Al89–H221": 1.84, "Al99–O123": 2.21}, "broken_bonds_angstrom": {"Al100–O142": 2.74}, "largest_move_of_a_host_atom_angstrom": {"within 5 Å": 1.13, "beyond": 0.44}, "localised_orbitals": [{"eV": -2.03, "spin": "both", "filling": 1.0, "share_on_the_near_atoms": 0.6, "largest_shares": {"H221": 0.26, "O212": 0.1, "O121": 0.08, "O145": 0.08}}], "included_correction_for_periodic_images_eV": 0.11, "near_atoms_angstrom": {"O123": [0.59, -0.91, -0.52], "O212": [-0.68, 0.66, 1.08], "Al62": [-1.01, -0.98, 0.39], "Al84": [2.24, -0.03, 0.18], "Al71": [0.21, 2.24, 0.68], "O121": [-1.75, -1.37, -1.17], "Al112": [-0.31, -1.24, -2.16], "O169": [0.13, 2.25, -1.22], "O206": [1.87, 1.58, 0.84], "Al89": [-2.33, 1.3, 0.75], "H221": [-2.64, -0.5, 0.96], "O131": [-0.58, -2.67, 1.05], "O160": [2.49, 0.36, -1.57], "Al99": [1.16, -2.79, 0.5], "O113": [2.45, -1.68, 0.97], "O129": [-2.52, 1.5, -1.08], "Al100": [1.7, 1.89, -2.15], "O127": [-1.49, 2.9, 1.05], "O177": [2.52, 3.18, -1.27], "O158": [1.55, 1.34, -3.84], "O142": [3.9, 2.55, -3.64], "Al50": [3.18, 1.39, -4.78], "Al49": [5.53, 2.39, -2.92], "Al94": [3.25, 4.09, -4.53]}}, "change of HSE06's formation energy in a cell of twice the area, eV": -0.05, "higher_forms_without_the_electronic_search": {"r²SCAN": [{"eV_higher": 0.53, "net_spin_moment_mu_B": 0, "new_bonds_angstrom": {"Al51–O175": 1.88, "Al71–H221": 1.68, "Al89–H221": 1.87, "Al99–O123": 2.25}, "broken_bonds_angstrom": {"Al51–O172": 2.53, "Al100–O142": 2.69}}, {"eV_higher": 1.12, "net_spin_moment_mu_B": 0, "new_bonds_angstrom": {"Al68–O122": 2.23, "Al88–O153": 1.99, "Al99–O123": 1.89, "Al112–H221": 1.62}, "broken_bonds_angstrom": {"Al52–O153": 2.33, "Al100–O142": 3.09, "Al108–O137": 2.55, "Al112–O123": 3.2}}, {"eV_higher": 1.43, "net_spin_moment_mu_B": 0, "new_bonds_angstrom": {"Al61–H221": 1.94, "Al71–H221": 1.66, "Al72–H221": 1.76}, "broken_bonds_angstrom": {"Al100–O142": 2.41}}, {"eV_higher": 1.97, "net_spin_moment_mu_B": 0, "new_bonds_angstrom": {"Al61–O169": 2.05, "Al90–H221": 1.77, "Al100–H221": 1.76}, "broken_bonds_angstrom": {"Al100–O169": 3.53}}, {"eV_higher": 2.56, "net_spin_moment_mu_B": 0, "new_bonds_angstrom": {"Al51–O129": 1.92, "Al89–H221": 1.61, "Al90–H221": 1.87}, "broken_bonds_angstrom": {"Al89–O129": 2.99, "Al100–O142": 2.75}}]}}], "charges_tried_and_not_held": {"r²SCAN": {"0": "an electron lay in the stack's own empty states, wholly or in part"}}, "agreement_of_the_functionals": {"formation_energies_of_one_sign": "2 of 2"}, "run_times": ["r²SCAN relaxation in our DFT code (220 atoms): 133 s on 16 vCPUs (AMD EPYC).", "search of the defect's forms with the learned potential PET-MAD, 2 runs (221 atoms): 231 to 266 s each on 16 vCPUs (Intel Xeon).", "r²SCAN single point with a search for lower states in our DFT code (220 atoms): 331 s on 16 vCPUs (AMD EPYC).", "r²SCAN rough single points on the proposed forms in our DFT code, 4 runs (221 atoms): 89 to 250 s each on 16 vCPUs (AMD EPYC, AMD EPYC 9755, Intel Xeon Platinum 8375C).", "r²SCAN relaxation in our DFT code, 28 runs (220 to 221 atoms): 14 to 43 s each on one H100.", "relaxations with a learned potential, and not DFT, 4 runs (221 atoms): 9 to 26 s each on one shared H100.", "r²SCAN single point with a search for lower states in our DFT code, 3 runs (221 atoms): 19 s each on one H100.", "HSE06 relaxation in our DFT code, 2 runs (220 to 440 atoms): 34 to 50 s each on one H200.", "HSE06 single point with a search for lower states in our DFT code (220 atoms): 45 s on one H200.", "HSE06 relaxation in our DFT code, 4 runs (221 to 441 atoms): 28 to 75 s each on one H100.", "HSE06 single point with a search for lower states in our DFT code, 2 runs (221 atoms): 40 to 41 s each on one H100.", "HISS single point with a search for lower states in our DFT code, 3 runs (220 to 221 atoms): 62 to 72 s each on one H100.", "TASK single point with a search for lower states in our DFT code, 2 runs (221 atoms): 20 s each on one H100.", "TASK single point with a search for lower states in our DFT code (220 atoms): 304 s on 16 vCPUs (AMD EPYC)."]}